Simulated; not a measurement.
{"formula": "ScB9N", "space_group": "R-3m", "property": "dilute substitutional solute", "of": {"solute": "Hf", "on_the_site_of": "Sc"}, "method": {"name": "r²SCAN supercell, relaxed in a fixed cell and corrected for its strain", "program": "dft", "known_error": "In pure non-magnetic metals, plain r²SCAN missed 22 measured heats of solution by 0.13 eV on average and up to 0.5, 32 changes of volume by 0.6 Å³ and up to 3.8, with transition metals' the worst, and 18 bindings with a vacancy by 0.07 eV and up to 0.2, and all three heats at saturation were 0.3 to 0.7 eV too high; no compound was checked."}, "notes": ["One atom of Hf took the place of one of Sc in a supercell of 88 atoms that repeats every 9.2 Å, and the atoms were relaxed in the fixed cell."], "structure": {"cell": {"a": 5.455, "c": 20.23}, "sites": [["Sc", "6c", 0, 0, 0.1967], ["B", "18h", 0.1081, 0.8919, 0.0678], ["B", "18h", 0.1086, 0.8914, 0.5351], ["B", "18h", 0.1565, 0.8435, 0.6816], ["N", "6c", 0, 0, 0.3043]], "relaxed_in": "r²SCAN", "starting_structure": "a guess, made by putting other elements into another crystal's structure, and relaxing or resizing it with learned potentials"}, "values": {"replaces": "Sc", "heat_of_solution_from_its_element_eV": -1.81, "chemical_potential_of_the_replaced_atom_for_that_heat_from_its_element_eV": -3.3, "heat_of_solution_at_saturation_eV": 1.4, "change_of_volume_Å3_per_solute_atom": -0.3}, "ground_state": {"method": "r²SCAN", "program": "dft", "energy_above_hull_meV_per_atom": 0, "magnetic_order": "none"}, "notes_on_the_results": {"notes": ["Its heat of solution on Sc is −1.81 eV, counted from hcp Hf (space group P6_3/mmc), so dissolving it gives off heat. That is for the growth of the host that favours the solute most, with a chemical potential, counted from the element at 0 K, of −3.30 eV for Sc, in equilibrium with elemental B and solid BN from the Materials Project. At saturation the heat on Sc is 1.40 eV, with chemical potentials, counted from the elements at 0 K, of −3.21 eV for Hf and −3.30 eV for Sc, in equilibrium with elemental B, solid BN from the Materials Project and solid HfB₂ from the Materials Project. The higher the heat at saturation, the less dissolves there. The other elements' sites weren't calculated, and may be cheaper.", "Relaxing moves the nearest atoms: 1 N by 0.02 Å inwards; 3 B by 0.01 Å inwards. The Hf ends 0.04 Å off the site, and as nearest neighbours has 1 N at 2.20 Å and 3 B at 2.47 Å. By the cell's stress and the host's bulk modulus, each atom of Hf would shrink the crystal by 0.3 Å³, or 4% of a mean atom's volume. This state has no moments, and no run started with one on the solute.", "No site between the atoms was calculated. The cell was relaxed again after the Hf had been pushed 0.3 Å off its place, so that no symmetry could hold it. That gained no more than 0.02 eV. A lower form may still have been missed. Zero-point motion and the entropy of vibrations are left out."]}, "run_times": {"this_property": ["Choice of a supercell: 2 s on 16 vCPUs (AMD EPYC).", "r²SCAN single point, 5 runs: from 11 s (22 atoms, 972 k-points) to 72 s (88 atoms, 243 k-points) on 16 vCPUs (Intel Xeon), summing to 2.7 min.", "r²SCAN relaxation in a fixed cell, 3 runs (88 atoms, 3×3×3 k-mesh): from 24 s (4 steps) to 67 s (6 steps) on 16 vCPUs (Intel Xeon), summing to 2.0 min.", "Together these used 76 vCPU-minutes.", "Its runs, timed or not, include those on the perfect crystal, but not any shared ones behind its elements' energies and its competing phases."]}}